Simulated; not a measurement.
{"formula": "Cs2LiAlBi2", "space_group": "Ibam", "property": "relaxed structure and formation energy", "method": {"name": "r²SCAN+rVV10", "program": "our DFT code"}, "notes": ["A learned potential took the relaxation's first steps, and DFT finished it. No distortion of lower symmetry was looked for, except any that an order of spins or orbitals brings, so the crystal may be unstable against one.", "The values with spin–orbit coupling rest on a further run, with no atom moved. All the others leave it out. In our tests on six compounds, our DFT code and VASP differed by 0.01 eV per atom on average in the coupling's effect on the formation energy.", "The hull is built from a list of measured and predicted phases of these elements, in the same method. Most of those were relaxed by a learned potential and then loosely by DFT, which in a few left the potential's cell as it was.", "Without spin–orbit coupling, which lowers free atoms of Tl, Pb, Bi and Po, the cohesive energy is too high.", "The formation energy is relative to bcc Cs, bcc Li, fcc Al and rhombohedral Bi.", "Our list of phases has no other structure of this formula, so none was compared.", "Without spin–orbit coupling, the gap in r²SCAN+rVV10 of a compound of Pb, Bi or Po can be far wider than the real one, as it is in PbTe and Bi₂Te₃.", "With spin–orbit coupling a gap in r²SCAN+rVV10 is usually too narrow, so it needn't be nearer the real one than the gap without."], "values": {"formation_energy_eV_per_atom": -0.552, "energy_above_hull_meV_per_atom": 0, "cohesive_energy_eV_per_atom": 2.55, "band_gap_eV": 1.15, "gap_is_direct": false, "least_direct_gap_eV": 1.23, "density_g_per_cm3": 5.51, "volume_Å3_per_atom": 36.07, "magnetic_order": "none", "formation_energy_with_spin_orbit_eV_per_atom": -0.533, "band_gap_with_spin_orbit_eV": 0.59, "least_direct_gap_with_spin_orbit_eV": 0.68, "dimensions_of_bonding": 3, "is_polar": false, "nearest_neighbours_Å": {"Al–Bi": 2.82, "Li–Bi": 3.02, "Cs–Bi": 3.81}, "neighbours": {"Cs": "6 Bi at 3.81 to 4.52 Å, 2 Li at 3.84 Å, 2 Al at 3.96 Å and 6 Cs (2 at 4.44, 2 at 4.45 and 2 at 4.81 Å)", "Li": "4 Bi at 3.02 Å, 2 Li at 3.52 Å, 2 Al at 3.54 Å and 4 Cs at 3.84 Å", "Al": "4 Bi at 2.82 Å, 2 Al at 3.52 Å, 2 Li at 3.54 Å and 4 Cs at 3.96 Å", "Bi": "2 Al at 2.82 Å, 2 Li at 3.02 Å and 5 Cs at 3.81 to 4.17 Å [1 more Cs at 4.52 Å]"}, "lowest_mixture_of_other_formulas": [{"formula": "Cs3Al2Bi3", "space_group": "P2_1/m", "share_of_atoms": 0.593, "formation_energy_eV_per_atom": -0.442, "structure_is_by_analogy": true}, {"formula": "Li3Bi", "space_group": "Fm-3m", "share_of_atoms": 0.222, "formation_energy_eV_per_atom": -0.62, "structure_is_from": "the Materials Project"}, {"formula": "Cs6AlBi3", "space_group": "P2_1/m", "share_of_atoms": 0.185, "formation_energy_eV_per_atom": -0.56, "structure_is_by_analogy": true}], "energy_above_that_mixture_meV_per_atom": -49}, "structure": {"cell": {"a": 7.089, "b": 17.36, "c": 7.034}, "sites": [["Cs", "8j", 0.2318, 0.1724, 0], ["Li", "4a", 0, 0, 0.25], ["Al", "4b", 0.5, 0, 0.25], ["Bi", "8j", 0.2265, 0.4128, 0]], "relaxed_in": "r²SCAN+rVV10", "before_relaxation": {"source": "a calculated one from the Alexandria database", "space_group": "Ibam", "cell": {"a": 7.205, "b": 17.876, "c": 7.166}, "sites": [["Cs", "8j", 0.2348, 0.1673, 0], ["Li", "4a", 0, 0, 0.25], ["Al", "4b", 0.5, 0, 0.25], ["Bi", "8j", 0.2269, 0.4145, 0]]}}, "notes_on_the_results": {"notes": ["The relaxed crystal is itself among the listed phases, one from Alexandria.", "No moments survive from a start with parallel spins.", "The band gap is indirect, from the zone-boundary point k = (0, 1, 0) to Γ. The least direct gap lies at Γ. Here k is in the reciprocal axes of the conventional cell."], "on_the_method": {"known_error": "On compounds with a large volume per atom in our tests, it missed measured formation enthalpies by 0.06 eV per atom and volumes by 1.7% on average. Its competing phases and elements may have used any of our builds. Put on one zero, their energies agreed within 0.13 meV per atom in nine of ten, but about one magnetic run in fifty ended in another state."}}, "run_times": {"relaxation_and_ground_state": ["The learned potential PET-MAD, first guess at the structure, which DFT may not use (12 atoms): 20 s on 4 vCPUs (AMD EPYC).", "Our DFT code, r²SCAN+rVV10 single point, 2 runs (12 atoms): 13 s (16 k-points) and 15 s (24 k-points, spin-polarised) on 4 vCPUs.", "Our DFT code, r²SCAN+rVV10 relaxation (12 atoms, 24 k-points, 6 steps): 17 s on 4 vCPUs (AMD EPYC).", "Our DFT code, r²SCAN+rVV10 relaxation (12 atoms, 120 k-points, 2 steps): 8 s on 16 vCPUs (AMD EPYC).", "Our DFT code, r²SCAN+rVV10 single point with band energies (12 atoms, 24 k-points, bands at 45 k-points): 8 s on 16 vCPUs (AMD EPYC).", "Our DFT code, r²SCAN+rVV10 single point with band energies (12 atoms, 24 k-points, bands at 18 k-points): 10 s on 4 vCPUs (AMD EPYC).", "Our DFT code, r²SCAN+rVV10+SOC single point with band energies, 2 runs (12 atoms, 16 k-points): 10 s (bands at 11 k-points) and 17 s (with a search for the band edges over many further k-points) on 16 vCPUs (AMD EPYC).", "Together these used 16 vCPU-minutes."]}}